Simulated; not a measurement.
{"formula": "RbUF5", "space_group": "P2_1/c", "property": "magnetic ground state among collinear orders", "method": {"name": "r²SCAN+U (U = 1 eV on uranium)", "program": "dft", "known_error": "On oxides and halides of Ce and uranium we have tested it on only two measured magnets, which are too few to give its error."}, "notes": ["The moments are spins alone, and a site's is that within a sphere whose radius is about 0.4 of its atom's shortest bond.", "A label such as U1 counts that element's sites, in the structure's order.", "The values with spin–orbit coupling rest on a further run, with no atom moved and the spins started along c. All the others leave it out. A small change in an actinide's spin doesn't show that the coupling matters little.", "The moments on uranium are the spins alone, without the orbital moment, which opposes the spin and is usually as large or larger. The real moments on uranium, and their order, may be quite different, or they may vanish.", "In our tests on UO₂, CeO₂ and CeF₃, the gap in r²SCAN+U was about 1 to 3 eV too narrow (against the measured gaps in Chen and Kaltsoyannis, J. Phys. Chem. C 126, 11426, 2022; Lukens et al., Chemical Science, 2023; and Itoh et al., Journal of Luminescence, 2009).", "With spin–orbit coupling a gap in r²SCAN+U is usually too narrow, so it needn't be nearer the real one than the gap without."], "caution": "Some of these results are doubtful; see the notes after them.", "structure": {"cell": {"a": 8.174, "b": 13.83, "c": 8.259, "beta": 100.62}, "sites": [["Rb", "4e", 0.2136, 0.0174, 0.3009], ["Rb", "4e", 0.285, 0.0123, 0.7788], ["U", "4e", 0.0634, 0.7496, 0.5606], ["U", "4e", 0.4948, 0.7498, 0.4253], ["F", "4e", 0.0486, 0.5944, 1.0312], ["F", "4e", 0.0285, 0.1078, 0.8956], ["F", "4e", 0.0264, 0.1933, 0.2072], ["F", "4e", 0.2164, 0.6907, 0.8317], ["F", "4e", 0.2191, 0.2216, 0.5074], ["F", "4e", 0.2827, 0.6496, 0.5015], ["F", "4e", 0.3432, 0.6863, 0.1588], ["F", "4e", 0.4054, 0.2046, 0.8052], ["F", "4e", 0.4173, 0.1038, 0.1023], ["F", "4e", 0.4842, 0.0944, 0.5554]], "relaxed_in": "r²SCAN+U (U = 1 eV on uranium)", "starting_structure": "a measured one from the Crystallography Open Database"}, "values": {"magnetic_order": "ferromagnetic", "kind_of_order_is_decided_in_this_method": false, "net_moment_μB_per_formula_unit": 2.0, "magnetisation_T": 0.2, "site_moments_μB": {"U1": 1.65, "U2": 1.65}, "with_spin_orbit": {"sizes_of_spin_moments_μB": {"U": 1.56}, "net_spin_moment_μB_per_formula_unit": 1.9}, "without_it_on_the_same_k_points": {"sizes_of_spin_moments_μB": {"U": 1.65}, "net_spin_moment_μB_per_formula_unit": 2.0}, "list_of_orders": [{"order": "spins opposed in all of the U1–U2 pairs at 3.89 Å, none at 4.58 Å and none of the U2–U2 pairs at 7.02 Å", "energy_meV_per_magnetic_atom": -0.2}, {"order": "spins opposed in all of the U1–U2 pairs at 3.89 Å, none at 4.58 Å and all of the U2–U2 pairs at 7.02 Å", "energy_meV_per_magnetic_atom": -0.2}, {"order": "spins opposed in half of the U1–U2 pairs at 3.89 Å and half at 4.58 Å", "energy_meV_per_magnetic_atom": 0.0}, {"order": "parallel spins", "energy_meV_per_magnetic_atom": 0}, {"order": "spins opposed in all of the U1–U2 pairs at 3.89 Å and all at 4.58 Å", "energy_meV_per_magnetic_atom": 0.1}]}, "ground_state": {"method": "r²SCAN+U", "program": "dft", "energy_above_hull_meV_per_atom": 0}, "notes_on_the_results": {"notes": ["By their coarse meshes of k-points, the list's energies can be several meV off.", "The lowest orders that were compared lie within 1 meV per magnetic atom of each other, so in this method the crystal would order only below about 10 K, if at all, unless other pairs of spins couple more strongly.", "The magnetic order is undecided, since the lowest states are too close to rank with confidence. One of them has opposed spins and no net moment, and the values are for another. The pairs that F bridges at over 140° are U–F–U at 4.58 Å (160°).", "No state is clearly lower than this one, of those found from 50 collinear starts. The list's distances and energies, per U, are from rougher runs with fewer k-points, on the structure relaxed from parallel spins. With the full k-points, and relaxed only where that promised a gain, the best other state lies 0.2 meV per U lower. That is so slight that parallel spins are shown by convention. In the rougher runs, an opposed order at +0.5 meV per U has a gap in r²SCAN+U that is 0.10 eV wider than parallel spins'. The list leaves out further states, from 0.0 up.", "The electrons with a U may settle in several states, and this is the lowest that a search found in this cell.", "The ground state's band edges weren't searched for again with spin–orbit coupling, so its gap with that may be too wide."]}}